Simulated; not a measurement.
{"formula": "Pb2Cu10O4(SeO3)4Cl7", "space_group": "Cm", "property": "effective masses", "method": {"name": "r²SCAN+rVV10 without spin–orbit coupling or phonons, as the bare bands' conductivity masses, averaged over each edge's carriers at 300 K", "program": "The DFT code and BoltzTraP2 26.3.1"}, "notes": ["A carrier's mass is the harmonic mean over directions.", "The distance to the next band is the least at one k-point, among the states within 0.1 eV of the edge.", "A density-of-states mass is that of one band with both spins which would hold as many carriers.", "The moments are held in their order, which a real crystal may have lost at 300 K. Another order, even of nearly the same energy, can halve or double a heavy mass.", "Values are capped at 50 mₑ. A heavier mass is only rough, and the interpolation's noise can make it far too light.", "Coordinates of k are in the reciprocal axes of the conventional cell.", "The remaining notes are on the crystal's structure and ground state.", "r²SCAN binds monovalent Cu in oxides too weakly against divalent Cu and the metal, by about 0.1 eV for each Cu atom in our test against measurement. So it makes Cu₂O unstable against CuO and Cu, though the real one is stable. r²SCAN binds monovalent Cu in halides too weakly against divalent Cu and the metal, by 0.3 to 0.5 eV for each Cu atom in our tests against measurement. So it makes the real CuCl, CuBr and CuI unstable, and halides with less Cu too stable.", "Without a U, the gap in r²SCAN+rVV10 of a compound with moments on an open d shell can be several times too narrow.", "r²SCAN+rVV10 can choose the wrong magnetic order, or give one to a crystal that really has none."], "caution": "Some of these results are doubtful; see the notes after them.", "structure": {"cell": {"a": 18.408, "b": 6.154, "c": 12.612, "beta": 110.13}, "sites": [["Pb", "2a", 0, 0, 0], ["Pb", "2a", 0.4515, 0, 0.6821], ["Cu", "2a", 0.1521, 0, 0.8798], ["Cu", "2a", 0.2983, 0, 0.8013], ["Cu", "2a", 0.6243, 0, 0.4824], ["Cu", "2a", 0.7251, 0, 0.84], ["Cu", "2a", 0.7258, 0, 0.3408], ["Cu", "2a", 0.8262, 0, 0.1971], ["Cu", "4b", 0.1765, 0.2406, 0.1156], ["Cu", "4b", 0.2748, 0.2441, 0.5695], ["Se", "2a", 0.1246, 0, 0.6048], ["Se", "2a", 0.3265, 0, 0.0759], ["Se", "2a", 0.5436, 0, 0.1829], ["Se", "2a", 0.9071, 0, 0.4987], ["Cl", "2a", 0.0232, 0, 0.775], ["Cl", "2a", 0.2223, 0, 0.3295], ["Cl", "2a", 0.4276, 0, 0.9062], ["Cl", "2a", 0.5034, 0, 0.4773], ["Cl", "2a", 0.6301, 0, 0.8953], ["Cl", "2a", 0.82, 0, 0.7843], ["Cl", "2a", 0.9475, 0, 0.204], ["O", "2a", 0.1348, 0, 0.0195], ["O", "2a", 0.1831, 0, 0.7457], ["O", "2a", 0.2677, 0, 0.9348], ["O", "2a", 0.3166, 0, 0.6622], ["O", "2a", 0.6132, 0, 0.3119], ["O", "2a", 0.7201, 0, 0.1905], ["O", "2a", 0.731, 0, 0.4912], ["O", "2a", 0.838, 0, 0.3695], ["O", "4b", 0.0724, 0.2864, 0.1192], ["O", "4b", 0.1655, 0.2126, 0.5611], ["O", "4b", 0.2856, 0.2134, 0.1189], ["O", "4b", 0.3781, 0.286, 0.5622]], "relaxed_in": "r²SCAN+rVV10", "starting_structure": "a measured one from the Crystallography Open Database"}, "values": {"electron_mass_mₑ": 5.3, "electron_masses_by_direction_mₑ": {"along b": 2.2, "normal to the ab plane": 17, "along a": 23}, "electron_density_of_states_mass_mₑ": 2.8, "effective_density_of_conduction_states_at_300_K_per_cm3": 1.2e+20, "conduction_bottom_at": "zone-boundary point k = (0, 0, 0.5)", "distance_to_the_next_conduction_band_of_its_spin_eV": 0.09, "distance_to_the_conduction_bottom_of_the_other_spin_eV": 0.13, "hole_mass_mₑ": 4.0, "hole_masses_by_direction_mₑ": {"along b": 1.6, "along c": 9.3, "normal to the bc plane": "over 50"}, "hole_density_of_states_mass_mₑ": 3.9, "effective_density_of_valence_states_at_300_K_per_cm3": 1.9e+20, "valence_top_at": "zone-boundary point k = (0.5, 0.5, 0)", "distance_to_the_next_valence_band_of_its_spin_eV": 0.01, "distance_to_the_valence_top_of_the_other_spin_eV": 0.1}, "ground_state": {"method": "r²SCAN+rVV10", "program": "dft", "energy_above_hull_meV_per_atom": 24, "magnetic_order": "ferrimagnetic", "kind_of_order_is_decided_in_this_method": false}, "notes_on_the_results": {"notes": ["Holes, whose edge lies at the zone-boundary point k = (0.5, 0.5, 0): 1.60 mₑ along b, 9.32 along c and 71 normal to the bc plane, with a harmonic mean of 4.01. Their density-of-states mass, that of one band with both spins which would hold as many carriers as all their valleys do, is 3.87 mₑ. At the edge's own wavevector, the next band of its spin lies 0.11 eV lower. Among the states within 0.1 eV of the edge, that vertical distance falls to about 0.01 eV. The other spin's edge lies about 0.10 eV lower.", "HSE06 puts the conduction bottom at zone-boundary point k = (1, 0, 0), so the electrons' masses may differ from these.", "The gap of these bands, 0.63 eV, is well under HSE06's, 2.59, but HSE06 can overstate the gaps of such compounds, so either may be the nearer.", "The remaining notes are on the crystal's structure and ground state.", "The crystal's relaxation began in space group C2/m with 39 atoms in the primitive cell, and didn't keep that symmetry.", "The magnetic order is undecided, since the lowest states are too close to rank with confidence.", "The ground state's band edges weren't searched for again with spin–orbit coupling, so its gap with that may be too wide."], "on_the_method": {"known_error": "We have no test on magnets or on bands as narrow as its electrons' and holes', whose masses depend strongly on the functional, and whose real carriers often hop as small polarons."}}, "run_times": {"this_property": ["r²SCAN+rVV10 single point with band energies, 7 runs (39 atoms, 72 k-points, spin-polarised): from 99 s (bands at 31 k-points) to 6.7 min (bands at 160 k-points) on 16 vCPUs (AMD EPYC), summing to 37 min.", "BoltzTraP2, band interpolation and Boltzmann transport (39 atoms, 16 bands, 405 irreducible k-points): 5 s on 4 vCPUs (AMD EPYC).", "Together these used 9.9 vCPU-hours."]}}